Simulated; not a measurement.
{"material": "perovskite YAlO₃, stress-free", "wanted": "its permittivity, soft modes and gap, as a capacitor's dielectric", "series": ["perovskite AAlO₃, stress-free: A changes", "perovskite YMO₃, stress-free: M changes"], "method": "Plane-wave PAW DFT in VASP 6.6.1 (a patched build, r10), at 0 K and without spin, in a neutral periodic cell, Y₄Al₄O₁₂. It has a cutoff of 600 eV, mostly the GW potentials, a correction for Pulay stress, and 16 k-points, moved a quarter of a step off Γ. The learned potential PET-MAD searched for distortions from 34 shaken starts, and PBEsol relaxed its lowest minimum. Each functional relaxed the atoms and the lattice itself, and went on downhill wherever a vibration at Γ was unstable, alone or with a strain, whose stiffness was taken from the learned potential. So only distortions with this cell's period were tried. Force constants are by central differences: along all 57 directions in PBEsol, and along the soft and polar ones (5 in r²SCAN+rVV10 and 5 in the LDA) in the others, with PBEsol's between the rest. Optical permittivities and Born charges are by perturbation theory, which VASP doesn't have for meta-GGAs. So each permittivity that is labelled r²SCAN+rVV10 has that functional's structure and forces, but PBEsol's optical part and Born charges on that structure. For fields of 1 MV/cm, the atoms are relaxed at fixed strain under the field's forces on their zero-field Born charges, with the symmetry that the field leaves. Gaps are on a finer mesh through Γ. A hybrid's is for the r²SCAN+rVV10 structure, as PBEsol's gap there plus the hybrid's change from it on a coarse mesh. The dielectric-dependent hybrid is PBE0 with its share of exact exchange set to 1 over PBEsol's mean optical permittivity there.", "definitions": "Permittivities are relative and at fixed strain, for one domain with classical ions at 0 K, and have no part from moving walls, hopping defects or carriers. a, b and c are the conventional axes of the ideal perovskite structure, as this cell deforms them. Where it shears them, values along a, b and c are along the three perpendicular directions that lie nearest to them. A mean is a third of the trace. A numerical range is for every force constant being 0.1 eV/Å² stiffer or softer, and a permittivity is given as over a value where a direction that carries a dipole is too flat to resolve. The permittivity between two fields is the change in electric displacement over the change in field, each applied to the relaxed cell. An axis's soft mode is the lowest transverse vibration that gives at least a tenth of the ions' permittivity along it, or else the one that gives most. Where several give about a tenth, a slight change in the forces can change which that is. A negative frequency is an imaginary one. A polar distortion is one that allows a polarisation which the ions on their ideal sites wouldn't, and may be only a dopant's off-centring. Shifts are from the nearest ideal sites, less the anions' mean shift. Their polarisation has no part from the electrons, and includes that of the atoms that move around a dopant or vacancy, which isn't ferroelectricity. Space groups hold within 0.012 Å, and coordinations are Hoppe's effective ones. A cell's framework is the bonds of the cations on Al's sites, up to 1.3 times each one's mean length. The cell counts as its phase while it keeps most of the ideal framework's bonds, gains few others, and keeps roughly its shape, so it may be tilted, distorted, or rebuilt around a dopant.", "known_errors": ["Against measurements, where the first method is judged by marks that were set beforehand. In these checks alone, a cell with any polar distortion counts as having a 1/ε of 0, since none of the measured crystals is ferroelectric.", "1/ε of zirconates, hafnates, scandates and like perovskites at room temperature, in r²SCAN+rVV10, PBEsol and the LDA: 22 values are off by a mean 10%, 13% and 11%, or with signs −2.5%, −8% and −2.3% (mark 20%). That passes.", "1/ε between undoped oxides or their axes, in r²SCAN+rVV10, PBEsol and the LDA: 20 changes are off by 23%, 24% and 26% of their mean size (mark 50%); the sign is right in 20, 20 and 20 of 20 (mark 80%). That passes. Scored again afterwards, with each polar cell's own permittivity: 20 changes are off by 24%, 26% and 26% of their mean size; the sign is right in 20, 19 and 20 of 20.", "The permittivity in a field has no check against measurements for such oxides.", "Undoped oxides' soft modes at room temperature, in r²SCAN+rVV10, PBEsol and the LDA: 11 values are off by a mean 17%, 27% and 15%, or with signs −14%, −27% and −9% (mark 15%). That misses.", "Undoped oxides' lattice constants at room temperature, in r²SCAN+rVV10, PBEsol and the LDA: 12 values are off by a mean 0.2%, 0.3% and 1.2%, or with signs −0.2%, −0.3% and −1.2% (mark 0.5%). That passes.", "Undoped oxides' optical permittivity, which for the first method is PBEsol's on its structure, in r²SCAN+rVV10, PBEsol and the LDA: 7 values are off by a mean 15%, 16% and 15%, or with signs 15%, 16% and 15% (mark 10%). That misses.", "Undoped oxides' gaps, mostly optical ones, in HSE06, the dielectric-dependent hybrid, r²SCAN+rVV10, PBEsol and the LDA: 18 values are off by a mean 8%, 6%, 29%, 42% and 40%, or with signs −2.6%, 3.0%, −29%, −42% and −40% (mark 10%); 11 changes are off by 38%, 20%, 38%, 48% and 43% of their mean size (mark 50%); the sign is right in 10, 11, 10, 9 and 10 of 11 (mark 80%). That passes.", "A ferroelectric cell's permittivity is that of one frozen domain. So a dopant or strain that makes it more polar can lower it here, and yet raise it at room temperature, by bringing the Curie point nearer. No such permittivity has a check against measurements.", "A finer k-mesh moved a soft mode's force constant by up to 0.1 eV/Å² in rutile, anatase and SrTiO₃, which is about 3% of a permittivity of 100, and 30% of one of 1,000. Equivalent axes can differ by as much. Four cases were repeated whole on finer meshes, which moved their gaps by under 1%.", "In the first 63 repeats in Quantum ESPRESSO, with other potentials, PBEsol's 1/ε differed by a median 3%. Soft crystals differed more: KTaO₃'s permittivity was about 330 here and 2,500 there, and BaO's 109 and 75.", "The learned potential slightly favours polar forms. Of the first 135 cells that were searched again from another seed, two ended lower, by 1 and 4 meV per formula unit. "], "static_permittivity_along_a_b_c": {"r²SCAN+rVV10": [16.8, 16.8, 16.4], "PBEsol": [17.1, 17.1, 16.8], "LDA": [16.3, 16.3, 15.8]}, "mean_static_permittivity": {"r²SCAN+rVV10": 16.7, "PBEsol": 17.0, "LDA": 16.1}, "principal_static_permittivities": {"r²SCAN+rVV10": [16.2, 16.4, 17.4], "PBEsol": [16.3, 16.8, 18.0], "LDA": [15.5, 15.8, 17.0]}, "optical_permittivity_along_a_b_c": {"PBEsol on the r²SCAN+rVV10 structure": [4.22, 4.22, 4.11], "PBEsol": [4.2, 4.2, 4.08], "LDA": [4.18, 4.18, 4.05]}, "along b (the most polarisable axis in PBEsol)": {"static_permittivity's_numerical_range": {"r²SCAN+rVV10": [16.7, 17.0], "PBEsol": [17.0, 17.3], "LDA": [16.1, 16.4]}, "permittivity_between_fields_of_±1_MV_per_cm": {"r²SCAN+rVV10": 16.8, "PBEsol": 17.1, "LDA": 16.3}, "polarisation_gained_in_each_field_uC_per_cm2": {"r²SCAN+rVV10": [1.4, 1.4], "PBEsol": [1.43, 1.43], "LDA": [1.35, 1.35]}, "energy_stored_in_each_field_J_per_cm3": {"r²SCAN+rVV10": [0.7, 0.7], "PBEsol": [0.72, 0.72], "LDA": [0.68, 0.68]}}, "soft_mode_along_a_b_c_per_cm": {"r²SCAN+rVV10": [239, 239, 228], "PBEsol": [231, 231, 221], "LDA": [240, 240, 233]}, "its_share_of_the_ions'_permittivity": {"r²SCAN+rVV10": [0.32, 0.32, 0.65], "PBEsol": [0.32, 0.32, 0.63], "LDA": [0.32, 0.32, 0.62]}, "the_cell's_lowest_and_highest_optical_vibration_per_cm": {"PBEsol": [128, 716]}, "gap_eV": {"r²SCAN+rVV10": 6.24, "PBEsol": 5.65, "LDA": 5.67, "HSE06": 7.38, "dielectric-dependent hybrid": 8.03}, "dielectric-dependent_hybrid's_share_of_exact_exchange": 0.239, "space_group": {"r²SCAN+rVV10": "Pnma", "PBEsol": "Pnma", "LDA": "Pnma"}, "a_b_c_A": {"r²SCAN+rVV10": [3.705, 3.705, 3.681], "PBEsol": [3.711, 3.711, 3.683], "LDA": [3.68, 3.68, 3.652]}, "angles_deg": {"r²SCAN+rVV10": [90.0, 90.0, 91.5], "PBEsol": [90.0, 90.0, 91.8], "LDA": [90.0, 90.0, 91.8]}, "volume_per_formula_unit_A3": {"r²SCAN+rVV10": 50.53, "PBEsol": 50.68, "LDA": 49.42}, "mean_polar_shift_of_Al_along_a_b_c_A": {"r²SCAN+rVV10": [0.0, 0.0, 0.0], "PBEsol": [0.0, 0.0, 0.0], "LDA": [0.0, 0.0, 0.0]}, "mean_angle_at_the_anions_that_join_octahedra_deg": {"r²SCAN+rVV10": 152.6, "PBEsol": 151.4, "LDA": 151.7}, "what_explains_them_in_r²SCAN+rVV10": {"by_element": {"Y": {"mean_bond_A": 2.368, "shortest_bond_A": 2.25, "coordination": 7.5, "largest_shift_A": 0.28, "mean_PBEsol_born_charge_along_a_b_c_e": [3.97, 3.97, 3.76]}, "Al": {"mean_bond_A": 1.902, "shortest_bond_A": 1.893, "coordination": 6.0, "largest_shift_A": 0.0, "mean_PBEsol_born_charge_along_a_b_c_e": [2.93, 2.93, 2.93]}, "O": {"largest_shift_A": 0.45, "mean_PBEsol_born_charge_along_a_b_c_e": [-2.3, -2.3, -2.23]}}, "framework's_bonds": {"ideal": 24, "lost": 0, "new": 0}, "valence_edge": {"over_the_mean_potential_at_the_oxygen_cores_eV": 121.65, "elements'_shares": {"O": 0.92, "Y": 0.07}}, "conduction_edge": {"over_the_mean_potential_at_the_oxygen_cores_eV": 127.89, "elements'_shares": {"Y": 0.83, "O": 0.17}}}, "second_code": {"method": "PBEsol in Quantum ESPRESSO 7.5, with PseudoDojo's norm-conserving potentials at 100 Ry, on VASP's PBEsol structure and k-points. It has its own optical permittivity, Born charges and forces, with the ions free only along VASP's responses to fields. A negative inverse means that this structure is unstable there.", "1000_over_each_principal_static_permittivity": {"VASP": [55.6, 59.6, 61.5], "Quantum ESPRESSO": [55.8, 59.9, 61.9]}, "mean_optical_permittivity": {"VASP": 4.16, "Quantum ESPRESSO": 4.12}, "its_pressure_less_VASP's_GPa": -0.7}, "wholly_in_r²SCAN+rVV10": {"method": "The same structure and force constants, with r²SCAN+rVV10's own optical permittivity and Born charges, from finite fields on a k-mesh of their own. In tests in PBEsol, such meshes made the optical permittivity 2 to 3% too low.", "static_permittivity_along_a_b_c": [16.4, 16.4, 15.9], "optical_permittivity_along_a_b_c": [3.88, 3.88, 3.78]}, "r²SCAN+rVV10_structure": {"cell_A": [[3.657, 3.657, 0.0], [3.753, -3.753, 0.0], [0.0, 0.0, -7.363]], "fractional_positions": {"Y": "0.9884 0.9484 0.5000; 0.0116 0.0516 0.0000; 0.5116 0.4484 0.5000; 0.4884 0.5516 0.0000", "Al": "0.0000 0.5000 0.7500; 0.0000 0.5000 0.2500; 0.5000 0.0000 0.7500; 0.5000 0.0000 0.2500", "O": "0.0829 0.5207 0.5000; 0.9171 0.4793 0.0000; 0.2934 0.2929 0.7937; 0.4171 0.0207 0.5000; 0.2934 0.2929 0.2063; 0.5829 0.9793 0.0000; 0.2066 0.7929 0.7937; 0.2066 0.7929 0.2063; 0.7934 0.2071 0.7063; 0.7066 0.7071 0.7063; 0.7934 0.2071 0.2937; 0.7066 0.7071 0.2937"}}, "run_times": ["a search with the learned potential PET-MAD, 3 runs (10 to 20 atoms): 27 to 103 s each on 16 vCPUs (AMD EPYC).", "PBEsol permittivity and Born charges by perturbation theory in Quantum ESPRESSO (20 atoms): 605 s on 16 vCPUs (AMD EPYC).", "PBEsol forces on displaced atoms in Quantum ESPRESSO, 3 runs (20 atoms): 165 to 200 s each on 16 vCPUs (AMD EPYC)."]}